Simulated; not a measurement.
{"formula": "SrCaCoF6", "space_group": "P-31c", "property": "dielectric response", "method": {"name": "r²SCAN+U (U = 2.3 eV on Co) finite displacements for the vibrations and the Born charges, by forces and Berry phases, and HSE06 perturbation theory for the electronic permittivity, at 0 K, in its magnetic order", "program": "dft", "known_error": "In our tests of this method on magnetic insulators in which HSE06 gave a value, most of them with a U, the electronic permittivity was typically 5% from the measured one (12 crystals, whose mean errors reached 10%), and the static one typically 7% (15, many measured at room temperature, whose mean errors reached 21%)."}, "notes": ["Perturbation theory here doesn't take r²SCAN with spin, so the electronic permittivity is HSE06's, on the same structure.", "The indices and the reflectance, at normal incidence, hold well below the gap and above the vibrations, and the polarisability is by Clausius and Mossotti's relation. A single permittivity is a mean over directions, and the single index and the reflectance follow from the mean electronic permittivity. The principal indices are listed lowest first, and the birefringence is their spread.", "Tensors have x along a and y in the plane of a and b, and a Born tensor is that of the atom at its site's listed position, with a row for each direction of the field.", "The listed frequencies are harmonic, at Γ and transverse, with each degenerate set given once. Stability away from Γ wasn't calculated.", "The remaining notes are on the crystal's structure and ground state.", "In our tests on five chlorides and bromides, the gap in r²SCAN with a U was up to 1.5 eV too narrow. We have tested no fluoride, whose gap may be several eV too narrow.", "r²SCAN+U can choose the wrong magnetic order, or give one to a crystal that really has none."], "caution": "The crystal's structure or ground state is in some doubt; see the notes after the results.", "structure": {"cell": {"a": 5.64, "c": 10.157}, "sites": [["Sr", "2b", 0, 0, 0], ["Ca", "2c", "1/3", "2/3", 0.25], ["Co", "2d", "2/3", "1/3", 0.25], ["F", "12i", 0.0261, 0.3641, 0.6397]], "relaxed_in": "r²SCAN+U (U = 2.3 eV on Co)", "starting_structure": "a calculated one from the Alexandria database"}, "values": {"static_permittivity": 8.05, "electronic_permittivity": 2.05, "ionic_permittivity": 6.0, "refractive_index": 1.43, "principal_refractive_indices": [1.412, 1.441, 1.441], "birefringence": 0.029, "reflectance_below_the_gap": 0.031, "electronic_polarisability_Å3_per_formula_unit": 8.65, "static_permittivity_tensor": [[5.85, 0, 0], [0, 5.85, 0], [0, 0, 12.5]], "electronic_permittivity_tensor": [[2.08, 0, 0], [0, 2.08, 0], [0, 0, 1.99]], "born_charges_e": [{"site": "Sr", "mean": 2.46, "tensor": [[2.4, -0.03, 0], [0.03, 2.4, 0], [0, 0, 2.57]]}, {"site": "Ca", "mean": 2.3, "tensor": [[2.48, 0, 0], [0, 2.48, 0], [0, 0, 1.93]]}, {"site": "Co", "mean": 2.07, "tensor": [[2.15, 0, 0], [0, 2.15, 0], [0, 0, 1.92]]}, {"site": "F", "mean": -1.14, "tensor": [[-1.14, -0.1, 0.11], [-0.08, -1.2, -0.35], [0.12, -0.36, -1.07]]}], "infrared_active_frequencies_cm-1": [59, 88, 122, 141, 150, 186, 217, 246, 272, 304, 324, 342, 342, 380], "permittivity_that_each_adds": [2.87, 0.09, 0.07, 0.07, 1.0, 0.06, 0.02, 0.0, 0.01, 0.0, 0.0, 1.28, 0.53, 0.0], "other_optical_frequencies_cm-1": [90, 90, 110, 123, 153, 194, 197, 208, 217, 248, 274, 303, 322, 349, 359, 368, 383, 433, 438, 458], "highest_polar_longitudinal_frequency_cm-1": 486}, "ground_state": {"method": "r²SCAN+U", "program": "dft", "energy_above_hull_meV_per_atom": 75, "magnetic_order": "ferromagnetic", "kind_of_order_is_decided_in_this_method": false}, "notes_on_the_results": {"notes": ["Of the 6.00 that the ions add to the mean permittivity, 2.87 comes from the vibration at 59 cm⁻¹ (kinetic energy 65% F and 23% Sr), 1.28 from that at 342 cm⁻¹ (61% F, 21% Ca and 17% Co) and 1.00 from that at 150 cm⁻¹ (53% Sr and 43% F). The polar vibrations' mean frequency, weighted by what each adds and taken over inverse squares, is 81 cm⁻¹.", "The lowest optical vibration's kinetic energy is 65% F and 23% Sr, and the highest one's 67% F, 18% Ca and 15% Co.", "The structure's symmetry forbids piezoelectricity.", "For comparison, the crystal was relaxed again and calculated wholly in PBEsol, with a U of 3.32 eV on Co. Its volume there is 1.0% smaller. Its gap on the k-mesh is then 3.49 eV. That gives a mean electronic permittivity of 2.24 and a static one of 7.83, with the lowest vibration at 67 cm⁻¹. That relaxation, and any run in PBEsol with phonons or Berry phases, count in this record's times, but not in its values.", "The remaining notes are on the crystal's structure and ground state.", "The magnetic order is undecided, since the lowest states are too close to rank with confidence."]}, "run_times": {"this_property": ["r²SCAN+U finite-difference Γ-point phonons with their ground state (18 atoms, 48 k-points, spin-polarised): 3.5 min on 16 vCPUs (Intel Xeon).", "r²SCAN+U single point with Berry-phase polarisation (18 atoms, 48 k-points, spin-polarised): 16 s on 4 vCPUs (Intel Xeon).", "r²SCAN+U single point with Berry-phase polarisation, 9 runs (18 atoms, 48 k-points, spin-polarised): 21 to 42 s each on 16 vCPUs (Intel Xeon), summing to 4.6 min.", "HSE06 single point (18 atoms, 12 k-points, spin-polarised): 89 s on 16 vCPUs (Intel Xeon).", "HSE06 DFPT permittivity and Born charges with their ground state (18 atoms, 12 k-points, further k-points of its own for the field's response, spin-polarised): 6.0 min on 16 vCPUs (Intel Xeon).", "PBEsol+U single point, 5 runs (18 atoms, spin-polarised): from 11 s (48 k-points) to 59 s (196 k-points) on 4 vCPUs (Intel Xeon), summing to 1.8 min.", "PBEsol+U search for the lowest filling of the orbitals, 2 runs (18 atoms, 12 k-points, spin-polarised, light settings): 8 to 67 s each on 4 vCPUs (Intel Xeon).", "PBEsol+U relaxation (18 atoms, 48 k-points, spin-polarised, 5 steps): 18 s on 16 vCPUs (Intel Xeon).", "PBEsol+U single point with band energies, 2 runs (18 atoms, 196 k-points, spin-polarised): 16 s (bands at 35 k-points) and 17 s (bands at 9 k-points) on 16 vCPUs (Intel Xeon).", "PBEsol+U DFPT Γ-point phonons, permittivity and Born charges with their ground state (18 atoms, 48 k-points, spin-polarised): 7.0 min on 16 vCPUs (Intel Xeon).", "Together these used 6.5 vCPU-hours."]}}